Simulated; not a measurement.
{"formula": "Y4N2S3", "space_group": "Pnnm", "property": "Bader charges", "method": {"name": "r²SCAN, with Bader's analysis of the density", "program": "our DFT code", "known_error": "In our tests on over 100 crystals, our DFT code's and VASP's mean charges of an element differed by 0.01 e in the median, and by about 0.3 e at most, in perchlorates, where our DFT code's match a calculation with all the electrons."}, "notes": ["Sites are numbered by element in the order of the structure's list, and are given only where an element's atoms differ by 0.05 e or more.", "A Bader charge is not an oxidation state: in a salt it's usually smaller, and in an alloy it also counts how the atoms share the space.", "Our own script averages the atoms' charges, and gives any maximum of the density on a bond between two like atoms of a non-metal or metalloid to those atoms.", "The remaining notes are on the crystal's structure and ground state.", "The gap in r²SCAN is typically 20 to 30% too narrow, by our tests."], "values": {"mean_charges_e": {"Y": 2.01, "N": -1.84, "S": -1.45}, "charges_of_unlike_sites_e": {"Y1": 1.98, "Y2": 2.04}, "mean_basin_volumes_Å3": {"Y": 14.7, "N": 17.3, "S": 30.0}}, "structure": {"cell": {"a": 6.567, "b": 14.654, "c": 3.807}, "sites": [["Y", "4g", 0.213, 0.4366, 0], ["Y", "4g", 0.2849, 0.1552, 0], ["N", "4g", 0.1231, 0.5835, 0], ["S", "2a", 0, 0, 0], ["S", "4g", 0.2974, 0.7972, 0]], "relaxed_in": "r²SCAN", "starting_structure": "a calculated one from the Materials Project"}, "ground_state": {"method": "r²SCAN", "program": "our DFT code", "energy_above_hull_meV_per_atom": 42, "magnetic_order": "none"}, "notes_on_the_results": {"notes": ["The remaining notes are on the crystal's structure and ground state.", "The crystal lies 42 meV per atom above another structure of this formula, one from the Materials Project in space group C2/m."]}, "run_times": {"this_property": ["Our DFT code, r²SCAN single point with Bader charges (18 atoms, 112 k-points): 25 s on 4 vCPUs (AMD EPYC)."]}}